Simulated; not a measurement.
{"stack_from_the_bottom_up": "Re(0001) | Rh(111)", "subject": "The electrical resistance and the adhesion of a clean, sharp join of two conductors, as at the floor of a via in a chip's wiring.", "series": ["Sharp joins with Re(0001) (what changes is the other conductor, and with it the match of the lattices)", "Sharp joins with Rh(111) (what changes is the other conductor, and with it the match of the lattices)"], "method": {"structure": "Plane-wave PAW r²SCAN in our DFT code, at 0 K, with a smooth cutoff centred on 450 eV and no spin–orbit coupling. The slab has 40 atoms and 26 Å², with vacuum beyond it and a dipole correction. Its crystals share one plane lattice, at which each bulk was relaxed along the normal. Each lead's outer planes keep that bulk's spacing, and the upper ones move as one block. The rest was relaxed with 28 k-points in the plane and 0.2 eV of Gaussian smearing, without spin.", "search": "The learned potentials PET-MAD-XS and PET-MAD proposed forms, in 360 relaxations and short anneals. Those varied each crystal's translation and twin, and the number of each lead's atoms at its face (by whole formula units), which come from or go to its bulk. 2 of 2 independent searches ended within 0.01 J/m² of PET-MAD's lowest. r²SCAN relaxed 4 forms, and the lowest that kept both leads' crystals whole is given, whose start PET-MAD had put 0.15 J/m² over its own. The faces, their terminations and orientation, and the repeat were chosen, and not searched. The interfaces were kept sharp, so mixing and reaction weren't tried.", "resistance": "Landauer transmission at zero bias between two semi-infinite perfect crystals, from plane-wave PAW DFT in our DFT code, in r²SCAN, PBEsol, LAK (the meta-GGA of Lebeda, Aschebrock and Kümmel) and PBEsol+SOC (with spin–orbit coupling), all on one structure. The junction's potential comes from a slab of 80 atoms, with about 15 Å or more of each crystal, k-points that span 38 Å or more, a Gaussian smearing of 0.1 eV and no search for lower electronic states. Each crystal's potential comes from a bulk run of its own. The plane waves fade out smoothly around 450 eV in r²SCAN, 360 eV in PBEsol, 570 eV in LAK and 360 eV in PBEsol+SOC. The conductance per area, G, is averaged over the electrons' energies at 300 K, with the atoms at rest, and is summed over 1,219 inequivalent k-points in r²SCAN, which the program refined. With G₁ and G₂ the perfect crystals' ballistic conductances, the specific resistance is 1/G − (1/G₁ + 1/G₂)/2, a formula that takes the arriving electrons' directions to be randomised. 1 fΩ m² is 10⁻¹⁵ Ω m².", "adhesion": "The work of adhesion parts two materials. A bare lead is left with a perfect, pure face, for which any atoms come from or go to its bulk. Each half keeps the stack's plane lattice, and was shaken and relaxed by r²SCAN, with no search for reconstructions. The energies are single points with 66 k-points and 0.15 eV of smearing, extrapolated to none, each with a search for lower electronic states, which tries other magnetic orders in r²SCAN only. PBEsol and RPBE use r²SCAN's structures, scaled evenly to their own mean volume of the two leads."}, "checks_and_errors": {"resistance": "This method missed its lab check. On sharp joins of 27 pairs of elemental metals, the main method differed from the resistances measured in cold, mostly sputtered multilayers by a factor of 1.8 on average, with 16 too high, and several off by over threefold. A magnet counted by a quarter of the sum of its two spins' resistances. Without the 4 pairs that mix most in those samples the mean factor was 1.6. Where two pairs' measurements differ by over 75%, it ordered them rightly 83% of the time. Through a layer of h-BN it was many orders of magnitude under the one measurement, whose transferred sheet may not have been in clean contact. We found no usable measurement for a conducting liner, a residue or a compound's join. As a second code, SIESTA with TBtrans repeated 88 of our smaller junctions in PBEsol, on the same structures and by the same formula. Of those, 53 had a liner or residue, and 81 were drawn at random. It gave no result on 2 more. It hadn't finished 2 more. Our DFT code's whole resistance differed from SIESTA's by a median 1.9%, and by at most 17%.", "adhesion": "Works of adhesion missed our lab check, on 12 similar pairs, nearly all with Cu. Clean cells at 0 K differed from the measurements, most of which were made hot, by 99% of their size on average (10 too high).", "our_tests_of_these_stacks": "In 12 stacks, longer leads with refined k-points moved the resistance by under 4%, but by 9% through graphene. In eight, denser k-points moved the work by under 1%. Relaxing 4 Å more of each lead moved the work by up to 3%, and the resistance by up to 4% in six joins and by 5, 9 and 21% through three crystalline films. In 12 joins drawn at random, a search of twice the effort from another seed found a form over 0.01 J/m² lower once, by 0.02 J/m². Another orientation can change both values far more.", "limits": "A real join is often rough, mixed or contaminated. A small repeat has no widely spaced misfit dislocations, and fixes the crystals' orientation and strain."}, "layers_in_r²SCAN": {"lower Re": {"crystal": "hcp", "surface_cells": 4, "principal_strains_in_the_plane_percent": [-1.3, -1.3], "strain_along_the_normal_percent": 0.8}, "upper Rh": {"crystal": "fcc", "surface_cells": 4, "principal_strains_in_the_plane_percent": [1.3, 1.3], "strain_along_the_normal_percent": -0.7, "least_angle_between_its_closest_rows_and_those_of_the_crystal_below_deg": 0}, "atoms_added_to_the_lower_and_the_upper_lead's_perfect_face": [0, 0]}, "resistance": {"by_method": {"r²SCAN": {"specific_resistance_fOhm_m2": 1.31, "conductance_per_fOhm_m2": 0.5397, "perfect_crystal's_ballistic_conductance_per_fOhm_m2": {"lower Re": 1.58, "upper Rh": 2.18}, "percent_of_channels_reflected": {"lower Re": 65.9, "upper Rh": 75.2}, "percent_that_must_reflect_for_want_of_a_channel_at_the_same_wavevector_of_this_cell": {"lower Re": 3.0, "upper Rh": 30.0}, "program's_estimate_of_the_k_sum's_error_in_the_conductance_percent": 0.8}, "PBEsol": {"specific_resistance_fOhm_m2": 1.22, "conductance_per_fOhm_m2": 0.5675, "perfect_crystal's_ballistic_conductance_per_fOhm_m2": {"lower Re": 1.61, "upper Rh": 2.18}, "percent_of_channels_reflected": {"lower Re": 64.8, "upper Rh": 73.9}, "percent_that_must_reflect_for_want_of_a_channel_at_the_same_wavevector_of_this_cell": {"lower Re": 5.0, "upper Rh": 29.0}, "change_in_the_resistance_on_every_other_k_point_percent": 4.5}, "LAK": {"specific_resistance_fOhm_m2": 1.5, "conductance_per_fOhm_m2": 0.4864, "perfect_crystal's_ballistic_conductance_per_fOhm_m2": {"lower Re": 1.53, "upper Rh": 2.21}, "percent_of_channels_reflected": {"lower Re": 68.3, "upper Rh": 78.0}, "percent_that_must_reflect_for_want_of_a_channel_at_the_same_wavevector_of_this_cell": {"lower Re": 1.0, "upper Rh": 31.0}, "change_in_the_resistance_on_every_other_k_point_percent": 5.0}, "PBEsol+SOC": {"specific_resistance_fOhm_m2": 1.68, "conductance_per_fOhm_m2": 0.426, "perfect_crystal's_ballistic_conductance_per_fOhm_m2": {"lower Re": 1.15, "upper Rh": 2.12}, "percent_of_channels_reflected": {"lower Re": 62.8, "upper Rh": 79.9}, "percent_that_must_reflect_for_want_of_a_channel_at_the_same_wavevector_of_this_cell": {"lower Re": 4.0, "upper Rh": 48.0}, "change_in_the_resistance_on_every_other_k_point_percent": 4.4}}, "range_across_methods_as_percent_of_their_mean": 31.7, "what_it_adds_to_a_via_of_10_by_10_nm_in_r²SCAN_ohm": 13.1, "specific_resistance_if_the_join_scattered_every_electron_at_random_from_r²SCAN's_leads_fOhm_m2": 0.545}, "adhesion": {"lower Re | upper Rh": {"work_of_adhesion_J_m2": {"r²SCAN": 5.67, "PBEsol": 6.06, "RPBE": 4.85}, "work_functions_of_the_parted_faces_in_r²SCAN_eV": {"lower half": 5.07, "upper half": 5.1}}}, "with_copper_for_comparison": {"Re(0001) | Cu(111)": {"specific_resistance_fOhm_m2": {"r²SCAN": 1.43, "PBEsol": 1.38, "LAK": 1.62, "PBEsol+SOC": 1.69}, "work_of_adhesion_J_m2": {"r²SCAN": 3.27, "PBEsol": 3.54, "RPBE": 2.57}}, "Cu(111) | Rh(111)": {"specific_resistance_fOhm_m2": {"r²SCAN": 0.422, "PBEsol": 0.427, "LAK": 0.418}, "work_of_adhesion_J_m2": {"r²SCAN": 3.27, "PBEsol": 3.48, "RPBE": 2.46}}}, "bonds_and_charges_in_r²SCAN": {"lower Re | upper Rh": {"spacing_of_the_two_first_layers_A": 2.13, "their_ranges_of_heights_A": [0.0, 0.0], "pairs_of_the_two_materials": {"Re-Rh": {"shortest_A": 2.64, "within_3.44_A": {"per_nm2": 46.7, "mean_A": 2.64}}}, "atoms_at_the_interface": {"lower Re": {"Re": {"atoms": 4, "mean_bader_charge_e": 0.2, "mean_hirshfeld_moment_muB": 0.01}}, "upper Rh": {"Rh": {"atoms": 4, "mean_bader_charge_e": -0.17, "mean_hirshfeld_moment_muB": -0.01}}}}, "the leads' deeper relaxed planes": {"lower Re": {"Re": {"atoms": 8, "mean_bader_charge_e": 0.01, "mean_hirshfeld_moment_muB": 0.0}}, "upper Rh": {"Rh": {"atoms": 8, "mean_bader_charge_e": -0.02, "mean_hirshfeld_moment_muB": -0.1}}}, "net_bader_charge_e_per_nm2": {"lower Re": 3.0, "upper Rh": -3.0}}, "notes": ["r²SCAN found moments of up to 0.5 μB in the stack and 0.5 μB in the upper half, counting the slab's far faces. The other methods' single points lost them, so those moments may be an artefact of r²SCAN."], "structure": {"about": "The relaxed slab. Its first 8 atoms and its next 8 are perfect crystal, which the lower and the upper lead continue.", "cell_A": [[5.4457, 0.0, 0.0], [-2.7229, 4.7161, 0.0], [0.0, 0.0, 33.0]], "atoms_A": [["Re", 0.0, 0.0, 8.749], ["Re", -1.361, 2.358, 8.749], ["Re", 2.723, 0.0, 8.749], ["Re", 1.361, 2.358, 8.749], ["Re", -1.361, 3.93, 6.5], ["Re", 0.0, 1.572, 6.5], ["Re", 1.361, 3.93, 6.5], ["Re", 2.723, 1.572, 6.5], ["Rh", -1.364, 2.36, 24.194], ["Rh", 1.359, 2.36, 24.194], ["Rh", 2.72, 0.001, 24.194], ["Rh", -0.002, 0.001, 24.194], ["Rh", -0.002, 3.146, 26.372], ["Rh", 2.72, 3.146, 26.372], ["Rh", 4.082, 0.787, 26.372], ["Rh", 1.359, 0.787, 26.372], ["Re", 0.002, 0.005, 13.251], ["Re", -1.36, 2.363, 13.251], ["Re", 2.724, 0.005, 13.251], ["Re", 1.363, 2.363, 13.251], ["Re", -1.359, 3.934, 11.034], ["Re", 0.002, 1.576, 11.034], ["Re", 1.363, 3.934, 11.034], ["Re", 2.725, 1.576, 11.034], ["Rh", 0.0, 0.005, 17.613], ["Rh", 2.723, 0.005, 17.613], ["Rh", 1.361, 2.363, 17.613], ["Rh", -1.361, 2.363, 17.613], ["Rh", 1.36, 0.787, 19.859], ["Rh", 4.083, 0.787, 19.859], ["Rh", 2.721, 3.145, 19.859], ["Rh", -0.002, 3.145, 19.859], ["Rh", 2.724, 1.574, 22.047], ["Rh", 0.001, 1.574, 22.047], ["Rh", -1.36, 3.932, 22.047], ["Rh", 1.363, 3.932, 22.047], ["Re", 0.0, 3.149, 15.487], ["Re", 2.723, 3.149, 15.487], ["Re", 4.084, 0.791, 15.487], ["Re", 1.361, 0.791, 15.487]]}, "run_times": ["r²SCAN relaxation of a bulk crystal, in our DFT code (2 atoms): 6 s on 16 vCPUs (AMD EPYC).", "r²SCAN relaxation of a bulk crystal, in our DFT code (1 atoms): 4 s on 8 vCPUs (AMD EPYC).", "r²SCAN relaxation of the bulk crystals on their common plane lattice, in our DFT code (2 atoms): 19 s on 16 vCPUs (Intel Xeon).", "search for the stack's forms with the learned potentials PET-MAD-XS and PET-MAD, 2 runs (40 atoms): 151 to 200 s each on 16 vCPUs (AMD EPYC, Intel Xeon).", "r²SCAN relaxation of the stack, in our DFT code, 4 runs (40 atoms): 172 to 412 s each on 16 vCPUs (AMD EPYC, Intel Xeon, Intel Xeon Platinum 8488C).", "r²SCAN single point, in our DFT code, 4 runs (20 to 40 atoms): 138 to 1,444 s each on 16 vCPUs (AMD EPYC, Intel Xeon).", "r²SCAN relaxation of one of the parted halves, in our DFT code, 3 runs (20 atoms): 33 to 42 s each on 16 vCPUs (AMD EPYC, Intel Xeon).", "PBEsol relaxation of a bulk crystal, in our DFT code (2 atoms): 7 s on 16 vCPUs (AMD EPYC).", "PBEsol relaxation of a bulk crystal, in our DFT code (1 atoms): 9 s on 8 vCPUs (AMD EPYC).", "PBEsol single point, in our DFT code, 3 runs (20 to 40 atoms): 92 to 289 s each on 16 vCPUs (AMD EPYC, Intel Xeon).", "RPBE relaxation of a bulk crystal, in our DFT code (2 atoms): 9 s on 16 vCPUs (Intel Xeon).", "RPBE relaxation of a bulk crystal, in our DFT code (1 atoms): 6 s on 8 vCPUs (AMD EPYC).", "RPBE single point, in our DFT code, 3 runs (20 to 40 atoms): 64 to 273 s each on 16 vCPUs (AMD EPYC, Intel Xeon).", "r²SCAN transmission in our DFT code, 2 runs (80 atoms): 37 to 121 s each on one H100.", "PBEsol transmission in our DFT code (80 atoms): 41 s on one H100.", "LAK transmission in our DFT code (80 atoms): 44 s on one H100.", "PBEsol+SOC transmission in our DFT code (80 atoms): 144 s on one H100."]}